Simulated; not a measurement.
{"formula": "ScNiB2", "space_group": "Pnma", "property": "Bader charges", "method": {"name": "r²SCAN, with Bader's analysis of the density", "program": "our DFT code", "known_error": "In our tests on over 100 crystals, our DFT code's and VASP's mean charges of an element differed by 0.01 e in the median, and by about 0.3 e at most, in perchlorates, where our DFT code's match a calculation with all the electrons."}, "notes": ["Sites are numbered by element in the order of the structure's list, and are given only where an element's atoms differ by 0.05 e or more.", "A Bader charge is not an oxidation state: in a salt it's usually smaller, and in an alloy it also counts how the atoms share the space.", "Our own script averages the atoms' charges, and gives any maximum of the density on a bond between two like atoms of a non-metal or metalloid to those atoms.", "Electrons between the atoms, as in an electride, count as an atom's unless the density has a maximum there."], "structure": {"cell": {"a": 5.564, "b": 3.362, "c": 8.807}, "sites": [["Sc", "4c", 0.1307, 0.25, 0.1336], ["Ni", "4c", 0.1226, 0.25, 0.4367], ["B", "4c", 0.0306, 0.25, 0.672], ["B", "4c", 0.2183, 0.25, 0.8346]], "relaxed_in": "r²SCAN", "starting_structure": "a calculated one from the Alexandria database"}, "values": {"mean_charges_e": {"Sc": 1.65, "Ni": -0.32, "B": -0.67}, "charges_of_unlike_sites_e": {"B1": -0.59, "B2": -0.74}, "mean_basin_volumes_Å3": {"Sc": 9.7, "Ni": 12.0, "B": 9.8}}, "ground_state": {"method": "r²SCAN", "program": "our DFT code", "energy_above_hull_meV_per_atom": 34, "magnetic_order": "none"}, "run_times": {"this_property": ["Our DFT code, r²SCAN single point with Bader charges (16 atoms, 528 k-points): 19 s on 16 vCPUs (AMD EPYC)."]}}